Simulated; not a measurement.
{"formula": "Li3MnO4", "space_group": "Pmn2_1", "property": "electronic permittivity and Born charges", "method": {"name": "HSE06 perturbation theory, with the ions held, on the structure from r²SCAN+U (U = 1.7 eV on Mn), in its magnetic order", "program": "dft", "known_error": "In our tests of HSE06 on 15 magnetic insulators, beside four in which it gave no value or didn't finish, the electronic permittivity was typically 6% from the measured one, and no crystal's mean error was much over 10%, except in two compounds of Eu, whose values were 20 and 51% too high."}, "notes": ["The indices and the reflectance, at normal incidence, hold well below the gap and above the vibrations, and the polarisability is by Clausius and Mossotti's relation. A single permittivity is a mean over directions, and the single index and the reflectance follow from the mean electronic permittivity. The principal indices are listed lowest first, and the birefringence is their spread.", "Tensors have x along a and y in the plane of a and b, and a Born tensor is that of the atom at its site's listed position, with a row for each direction of the field. An element's sites are numbered in the structure's order.", "The structure's stability wasn't tested in HSE06.", "The remaining notes are on the crystal's structure and ground state.", "In our tests on oxides, the gap in r²SCAN with a U missed measured ones by 0.5 eV on average, and was about as often too wide as too narrow.", "r²SCAN+U can choose the wrong magnetic order, or give one to a crystal that really has none."], "caution": "The crystal's structure or ground state is in some doubt; see the notes after the results.", "structure": {"cell": {"a": 6.254, "b": 5.373, "c": 4.915}, "sites": [["Li", "2a", 0, 0.162, 0], ["Li", "4b", 0.2476, 0.3296, 0.4992], ["Mn", "2a", 0, 0.8282, 0.4915], ["O", "2a", 0, 0.1277, 0.5982], ["O", "2a", 0, 0.8239, 0.1471], ["O", "4b", 0.223, 0.6795, 0.6006]], "relaxed_in": "r²SCAN+U (U = 1.7 eV on Mn)", "starting_structure": "a calculated one from the Materials Cloud three-dimensional crystals database, as copied in the data set Massive Atomic Diversity"}, "values": {"electronic_permittivity": 3.16, "refractive_index": 1.78, "principal_refractive_indices": [1.752, 1.78, 1.799], "birefringence": 0.047, "reflectance_below_the_gap": 0.078, "electronic_polarisability_Å3_per_formula_unit": 8.25, "electronic_permittivity_tensor": [[3.17, 0, 0], [0, 3.07, 0], [0, 0, 3.24]], "born_charges_e": [{"site": "Li1", "mean": 1.12, "tensor": [[1.39, 0, 0], [0, 0.84, 0.09], [0, -0.32, 1.14]]}, {"site": "Li2", "mean": 1.12, "tensor": [[0.97, -0.2, -0.21], [0.22, 1.27, 0.04], [0.27, -0.16, 1.11]]}, {"site": "Mn", "mean": 3.2, "tensor": [[3.32, 0, 0], [0, 2.88, 0], [0, 0.07, 3.39]]}, {"site": "O1", "mean": -1.59, "tensor": [[-1.09, 0, 0], [0, -2.35, -0.41], [0, -0.44, -1.31]]}, {"site": "O2", "mean": -1.62, "tensor": [[-1.1, 0, 0], [0, -0.95, 0], [0, -0.03, -2.79]]}, {"site": "O3", "mean": -1.67, "tensor": [[-2.23, 0.75, -0.43], [0.45, -1.48, 0.2], [-0.45, 0.19, -1.32]]}]}, "ground_state": {"method": "r²SCAN+U", "program": "dft", "energy_above_hull_meV_per_atom": 60, "magnetic_order": "ferromagnetic", "kind_of_order_is_decided_in_this_method": false}, "notes_on_the_results": {"notes": ["The remaining notes are on the crystal's structure and ground state.", "The magnetic order is undecided, since the lowest states are too close to rank with confidence.", "The gap depends on the order: in r²SCAN+U and on the same k-points, another state, with opposed spins and no net moment, has a gap that is 0.32 eV wider."]}, "run_times": {"this_property": ["HSE06 single point (16 atoms, 36 k-points, spin-polarised): 3.2 min on 16 vCPUs (Intel Xeon).", "HSE06 DFPT permittivity and Born charges with their ground state (16 atoms, 36 k-points, further k-points of its own for the field's response, spin-polarised): 4.9 min on 16 vCPUs (Intel Xeon).", "Together these used 2.2 vCPU-hours."]}}